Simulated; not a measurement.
{"formula": "Na4SrSi3O9", "space_group": "R32", "property": "electronic permittivity and Born charges", "method": {"name": "HSE06 perturbation theory, with the ions held, on the structure from r²SCAN", "program": "dft", "known_error": "In our tests of HSE06 on 19 crystals without moments, the electronic permittivity was typically 2% from the measured one, and at worst 35% too low."}, "notes": ["The indices and the reflectance, at normal incidence, hold well below the gap and above the vibrations, and the polarisability is by Clausius and Mossotti's relation. A single permittivity is a mean over directions, and the single index and the reflectance follow from the mean electronic permittivity. The principal indices are listed lowest first, and the birefringence is their spread.", "Tensors have x along a and y in the plane of a and b, and a Born tensor is that of the atom at its site's listed position, with a row for each direction of the field. An element's sites are numbered in the structure's order.", "The remaining notes are on the crystal's structure and ground state.", "The gap in r²SCAN is typically 20 to 30% too narrow, by our tests."], "caution": "Some of these results are doubtful; see the notes after them.", "structure": {"cell": {"a": 10.779, "c": 6.557}, "sites": [["Na", "3a", 0, 0, 0], ["Na", "9e", 0.4802, 0, 0.5], ["Sr", "3b", 0, 0, 0.5], ["Si", "9d", 0.5339, 0, 0], ["O", "9e", 0.7404, 0, 0.5], ["O", "18f", 0.0634, 0.2022, 0.2309]], "relaxed_in": "r²SCAN", "starting_structure": "a calculated one from the Materials Project"}, "values": {"electronic_permittivity": 2.45, "refractive_index": 1.57, "principal_refractive_indices": [1.561, 1.569, 1.569], "birefringence": 0.008, "reflectance_below_the_gap": 0.049, "electronic_polarisability_Å3_per_formula_unit": 17.1, "electronic_permittivity_tensor": [[2.46, 0, 0], [0, 2.46, 0], [0, 0, 2.44]], "born_charges_e": [{"site": "Na1", "mean": 1.12, "tensor": [[1.06, 0, 0], [0, 1.06, 0], [0, 0, 1.22]]}, {"site": "Na2", "mean": 1.11, "tensor": [[1.12, 0, 0], [0, 1.04, 0.04], [0, 0.07, 1.16]]}, {"site": "Sr", "mean": 2.37, "tensor": [[2.47, 0, 0], [0, 2.47, 0], [0, 0, 2.15]]}, {"site": "Si", "mean": 2.97, "tensor": [[2.89, 0, 0], [0, 3.14, -0.18], [0, -0.42, 2.89]]}, {"site": "O1", "mean": -1.88, "tensor": [[-1.36, 0, 0], [0, -2.24, -0.95], [0, -1.19, -2.06]]}, {"site": "O2", "mean": -1.68, "tensor": [[-1.51, -0.32, -0.19], [-0.21, -1.97, -0.04], [-0.12, 0.01, -1.56]]}]}, "ground_state": {"method": "r²SCAN", "program": "dft", "energy_above_hull_meV_per_atom": 36, "magnetic_order": "none"}, "notes_on_the_results": {"notes": ["The structure's stability wasn't tested in HSE06. In r²SCAN a vibration at Γ is imaginary, at 75i cm⁻¹."]}, "run_times": {"this_property": ["HSE06 single point (17 atoms, 3×3×3 k-mesh): 14 s on 16 vCPUs (AMD EPYC).", "HSE06 DFPT permittivity and Born charges with their ground state (17 atoms, 3×3×3 k-mesh, further k-points of its own for the field's response): 38 s on 16 vCPUs (AMD EPYC).", "Together these used 14 vCPU-minutes."]}}